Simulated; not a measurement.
{"formula": "Co3Rh5", "space_group": "Cmmm", "property": "plasma frequency and Fermi velocity", "method": {"name": "r²SCAN", "program": "The DFT code and BoltzTraP2 26.3.1", "known_error": "In our tests on 28 metals, its plasma frequencies missed the measured ones by 13% in the median and were mostly too high, most of all in the magnets Fe and FeSn, at 1.7 and 2.6 times the measured."}, "notes": ["BoltzTraP2 interpolated the bands from 5831 irreducible k-points. The sums over the Fermi surface are at 300 K, without spin–orbit coupling. The plasma frequency is Drude's, unscreened. All electrons are taken to have one mean free path λ, which isn't calculated. Correlations that make electrons heavier are left out.", "These are the figures of the magnetic order that is given, and can change much with that order.", "The remaining notes are on the crystal's structure and ground state.", "r²SCAN puts the magnetic metals Cr, Fe and Co too low in energy beside many of their compounds, so one that has been made can seem unstable, most of all where that element is among its competing phases.", "r²SCAN can give a metal moments that are too large, or that the real one lacks, and can choose the wrong order."], "caution": "The crystal's structure or ground state is in some doubt; see the notes after the results.", "structure": {"cell": {"a": 7.371, "b": 7.553, "c": 3.736}, "sites": [["Co", "2a", 0, 0, 0], ["Co", "4j", 0, 0.2485, 0.5], ["Rh", "2b", 0.5, 0, 0], ["Rh", "4e", 0.25, 0.25, 0], ["Rh", "4h", 0.2424, 0, 0.5]], "relaxed_in": "r²SCAN", "starting_structure": "a calculated one from the Alexandria database"}, "values": {"plasma_frequency_eV": 5.58, "rms_fermi_velocity_1e5_m_per_s": 4.02, "resistivity_times_mean_free_path_1e-16_ohm_m2": 7.22, "lowest_plasma_frequency_eV": 5.18, "highest_plasma_frequency_eV": 5.81, "resistivity_times_mean_free_path_along_best_axis_1e-16_ohm_m2": 6.81, "resistivity_times_mean_free_path_along_worst_axis_1e-16_ohm_m2": 8.18, "spin_polarisation_of_current_percent": 0}, "ground_state": {"method": "r²SCAN", "program": "dft", "energy_above_hull_meV_per_atom": 57, "magnetic_order": "ferromagnetic"}, "notes_on_the_results": {"notes": ["The plasma frequency is 5.81 eV along b, 5.73 along c and 5.18 along a, with a root mean square of 5.58.", "The resistivity times λ is 6.81 × 10⁻¹⁶ Ω m² along b, 6.83 along c and 8.18 along a, with a harmonic mean of 7.22.", "The mean plasma frequency is 3.96 eV for the majority spin and 3.94 eV for the minority spin, which add in squares. In these sums the two spins have 0.34 and 0.62 states per eV and atom, with root-mean-square velocities of 4.78 and 3.53 × 10⁵ m/s. With one relaxation time, the current's spin polarisation is 0%.", "The remaining notes are on the crystal's structure and ground state.", "The ground state leaves out spin–orbit coupling, which is strong on Rh, and can change or remove the moments, and with them the order and any gap."]}, "run_times": {"this_property": ["r²SCAN single point with band energies, 26 runs (8 atoms, 900 k-points, spin-polarised): from 15 s (bands at 435 k-points) to 63 s (bands at 409 k-points) on 16 vCPUs, summing to 14 min.", "BoltzTraP2, band interpolation and Boltzmann transport, 4 runs (8 atoms, 23 bands): from 10 s (124 irreducible k-points) to 36 s (2,172 irreducible k-points) on 4 vCPUs (Intel Xeon), summing to 72 s.", "BoltzTraP2, band interpolation and Boltzmann transport (8 atoms, 23 bands, 5,831 irreducible k-points): 2.2 min on 32 vCPUs (Intel Xeon).", "Together these used 5.0 vCPU-hours."]}}